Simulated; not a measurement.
{"material": "amorphous As₄₇Se₅₃", "family": "infrared chalcogenide glasses", "design": {"base": "As", "second": "Se", "second_percent": 53, "third": null, "third_percent": 0, "fourth": null, "fourth_percent": 0}, "nominal_atomic_percent": {"As": 47.0, "Se": 53.0}, "method": "A learned potential (a NEP) cooled 6 melts of about 100 atoms (starting temperature 1200 K) at 0.7 K/ps, under 0.3 GPa, and another, PET-MAD, annealed them. r²SCAN+rVV10 then relaxed each glass's atoms and volume at 0 K. The melts were cooled under a load, which was chosen to bring six trial glasses near their measured densities. So fast a quench leaves more disorder than a real glass has, and the composition may really crystallise or unmix. VASP then calculated the cells in r²SCAN+rVV10 at one k-point, without spin. A cell counts as relaxed if no force is over 0.15 eV/Å. A learned potential proposes how the ions follow a strain or a field, and directions in which it slides are pinned. That can leave one cell's modulus a fifth too high. The moduli are Voigt's averages, an upper bound. Neighbours are counted within 0.4 Å of the sum of their covalent radii but not across four-membered rings, and their means are over the atoms. The mean bond length averages each kind of bond's median. The formation energy is from the elements' crystals and molecules, whose runs had their own cutoff and k-meshes, with no correction. The electrons' responses are plain r²SCAN's. The spectrum is of independent electrons on a finer mesh, with the empty bands raised by HSE06's shift. Tauc's line is fitted where α is 100,000 to 400,000 per cm. The index is at 1550 nm, from that spectrum alone. The index leaves out the defects' absorption, below the Tauc gap or under 0.25 eV in r²SCAN. A nearly gapless cell's index can be a fifth from the others'.", "check_against_measurements": {"summary": "Against measurements on chalcogenide films and glasses, this method's mean error, and its root-mean-square error in a change, were: density 3% low and 4% (32 cases, and 1 with no value); Young's modulus 14% low and 20% (32 cases); index 7% high and 11% (18 cases); dielectric constant κ 4% high and 24% (8 cases, and 2 with no value); Tauc gap 22% low and 29% (27 cases). Over amorphous materials of all sorts, they were 1% high and 2% for 50 bond lengths, and 1% high and 13% for 53 coordination numbers. Between like materials the Tauc gap did no better than predicting no change. There were too few cases to judge dielectric constant κ. No formation energy or thermal conductivity was compared.", "properties": {"density": {"bar": "met", "least_change_taken_as_resolved": "10%"}, "Young's modulus": {"bar": "missed, with an error in a change of 20%, against a bar of 13% and 44% for predicting no change", "least_change_taken_as_resolved": "22%"}, "refractive index": {"bar": "missed, with an error in a change of 11%, against a bar of 3.5% and 22% for predicting no change", "least_change_taken_as_resolved": "13%"}, "mean bond length": {"bar": "missed, with an error in a change of 2.7% among films, against a bar of 2% and 22% for predicting no change", "least_change_taken_as_resolved": "4%"}, "mean coordination number": {"bar": "missed, with an error in a change of 13% (15% among films), against a bar of 10% and 69% for predicting no change", "least_change_taken_as_resolved": "17%"}}, "failed": {"Tauc gap, between like materials": "an error in a change of 29%, against a bar of 9% and 24% for predicting no change"}}, "remarks": ["Tauc's line is fitted to the cells' mean r²SCAN spectrum of independent electrons, raised by that much, where α is 100,000 to 400,000 cm⁻¹."], "density_g_per_cm3": {"mean": 4.409, "standard_error": 0.037, "cells": 6}, "youngs_modulus_gpa": {"mean": 14.745, "standard_error": 0.929, "cells": 6}, "refractive_index": {"mean": 2.887, "standard_error": 0.046, "cells": 4}, "static_dielectric_constant": {"mean": 10.941, "standard_error": 0.804, "cells": 4}, "tauc_gap_ev": {"mean": 1.51, "standard_error": 0.052, "cells": 4}, "mean_coordination": {"mean": 2.467, "standard_error": 0.003, "cells": 6}, "mean_bond_length_angstrom": {"mean": 2.435, "standard_error": 0.001, "cells": 6}, "formation_energy_ev_per_atom": {"mean": -0.024, "standard_error": 0.002, "cells": 6}, "reuss_lower_bound_on_youngs_modulus_gpa": 13.084, "neighbours": {"As": {"As": {"number": 0.752, "median_distance_angstrom": 2.501}, "Se": {"number": 2.241, "median_distance_angstrom": 2.424}}, "Se": {"As": {"number": 1.987, "median_distance_angstrom": 2.424}}}, "spectrum": {"note": "Near and below the gap it includes the defect states that so fast a quench leaves.", "photon_energy_ev": [0.5, 1.0, 1.5, 2.0, 2.5, 3.0, 3.5, 4.0, 4.5], "epsilon_2": [0.0, 0.011, 0.302, 1.924, 5.133, 7.778, 9.433, 10.089, 10.178]}, "notes_on_the_results": {"remarks": ["HSE06's highest filled and lowest empty levels at Γ, which may be a defect's, lie 1.67, 1.79, 1.13, 1.63 eV apart in the cells. It puts the six levels on each side of the gap 0.49 eV further apart, on average, than r²SCAN does.", "The cells' own indices are 2.835, 2.803, 3.009, 2.896, and those cells' mean density is 4.378 g/cm³."]}, "run_times": ["melt and quench on a learned NEP in LAMMPS, and an anneal on PET-MAD-S 1.6, 6 runs (98 to 102 atoms): 699 to 1,343 s each on 4 vCPUs (AMD EPYC, Intel Xeon).", "r²SCAN+rVV10 relaxation in VASP, 6 runs (98 to 102 atoms): 625 to 914 s each on 16 vCPUs (AMD EPYC, Intel Xeon).", "r²SCAN response to a field in VASP, 4 runs (98 to 102 atoms): 1,065 to 1,779 s each on 16 vCPUs (AMD EPYC, Intel Xeon).", "r²SCAN+rVV10 force constants in VASP, 4 runs (98 to 102 atoms): 441 to 704 s each on 16 vCPUs (AMD EPYC).", "r²SCAN+rVV10 elastic constants in VASP, 6 runs (98 to 102 atoms): 592 to 1,325 s each on 16 vCPUs (AMD EPYC, Intel Xeon).", "HSE06 levels in VASP, 4 runs (98 to 102 atoms): 174 to 189 s each on 16 vCPUs (AMD EPYC, Intel Xeon).", "r²SCAN optical spectrum in VASP, 4 runs (98 to 102 atoms): 357 to 457 s each on 16 vCPUs (Intel Xeon)."]}